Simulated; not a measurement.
{"formula": "CsYP2Se4S3", "space_group": "C2", "property": "orbital make-up of the electronic states", "method": {"name": "r²SCAN+rVV10, with Löwdin's projections of the states", "program": "our DFT code", "known_error": "In our tests on 61 crystals, our DFT code and VASP agreed within 0.05 eV on a centre and 1 point on a share nine times in ten, but another choice of orbitals often changes a share by 10 to 60% of itself, and typically moves a centre by 0.1 eV, or by 0.3 for an early metal's d and 0.7 for a metal's p."}, "notes": ["Our DFT code projects the states on free atoms' orbitals, made orthogonal by Löwdin's method, and our own script averages over energy, so counts and shares are approximate.", "A shell's centre is the mean energy of the middle 80% of its filled states, over all its element's atoms, and its marks are the means around their 10% and 90% points. Its count includes its share of the bonds, so a formally empty shell has one too.", "Energies are from the valence-band top, and states are counted down to −17 eV. A shell may have gaps between its marks, so its centre is a mean and needn't be a level. Weight in a distant band can pull a mark far out, and the centre too.", "The shares of the highest filled and the lowest empty state are means over any states that are degenerate with them. Those within 0.3 eV can differ, since a flatter band nearby can outweigh that state.", "The rest of the states lies in shells that aren't named, such as most elements' outer s, or in no orbital, as between the atoms. Most metals' empty p shells aren't projected on, so their neighbours' counts and shares take in part of that weight.", "The empty d shell of Cs isn't projected on, so the other atoms' shares take in part of that weight.", "The d shell of Y is wide enough to take in part of the neighbours' states, so its weight in the filled states can be too high.", "These states are calculated without spin–orbit coupling, which would split Cs 5p and Se 4p.", "The remaining notes are on the crystal's structure and ground state.", "The gap in r²SCAN+rVV10 is typically 20 to 30% too narrow, by our tests."], "structure": {"cell": {"a": 9.246, "b": 10.364, "c": 6.723, "beta": 101.22}, "sites": [["Cs", "2a", 0, 0, 0], ["Y", "2b", 0, 0.6009, 0.5], ["P", "4c", 0.1878, 0.2529, 0.5935], ["Se", "4c", 0.166, 0.6319, 0.1887], ["Se", "4c", 0.2213, 0.7828, 0.6785], ["S", "2b", 0, 0.1284, 0.5], ["S", "4c", 0.1315, 0.4063, 0.7475]], "relaxed_in": "r²SCAN+rVV10", "starting_structure": "a calculated one from the Open Quantum Materials Database"}, "values": {"filled_shells": {"Cs 5p": {"electrons_per_atom": 6.0, "centre_eV": -7.57, "lower_mark_eV": -7.8, "upper_mark_eV": -7.4}, "Y 4d": {"electrons_per_atom": 1.7, "centre_eV": null, "lower_mark_eV": null, "upper_mark_eV": -0.7}, "P 3p": {"electrons_per_atom": 2.9, "centre_eV": null, "lower_mark_eV": null, "upper_mark_eV": -3.8}, "Se 4p": {"electrons_per_atom": 4.5, "centre_eV": -1.8, "lower_mark_eV": -5.2, "upper_mark_eV": -0.4}, "S 3p": {"electrons_per_atom": 4.6, "centre_eV": -2.6, "lower_mark_eV": -6.4, "upper_mark_eV": -0.7}}, "shares_within_0.3_eV_of_the_valence_band_top_percent": {"Se 4p": 78, "S 3p": 16, "Y 4d": 3, "P 3p": 1, "the rest": 3}, "shares_within_0.3_eV_of_the_conduction_band_bottom_percent": {"Y 4d": 26, "Se 4p": 24, "S 3p": 14, "P 3p": 4, "the rest": 33}, "shares_of_the_highest_filled_state_percent": {"Se 4p": 77, "S 3p": 19, "Y 4d": 3, "the rest": 1}, "shares_of_the_lowest_empty_state_percent": {"Y 4d": 27, "Se 4p": 20, "S 3p": 14, "P 3p": 3, "the rest": 35}}, "ground_state": {"method": "r²SCAN+rVV10", "program": "our DFT code", "energy_above_hull_meV_per_atom": 41, "magnetic_order": "none"}, "notes_on_the_results": {"notes": ["Part of Y 4d lies far down, among the s bands, which pull its lower mark down to −11.4 eV, and can pull its centre too, which comes out at −2.95 eV, so neither is given as a value.", "Part of P 3p lies far down, among the s bands, which pull its lower mark down to −12.9 eV, and can pull its centre too, which comes out at −7.02 eV, so neither is given as a value.", "The highest energy at which Cs 5p holds most of the states is −7.39 eV, and the next band begins 1.65 eV above that."]}, "run_times": {"this_property": ["Our DFT code, r²SCAN+rVV10 single point with density of states (11 atoms, 4×4×4 k-mesh, 576-point k-mesh for the density of states): 78 s on 16 vCPUs (Intel Xeon)."]}}